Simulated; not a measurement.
{"formula": "Ta3N5", "space_group": "Cmcm", "property": "surface energy and band edges", "of": {"face": "(0 0 1)", "termination": "half a plane of TaN, with N at 1.35 Å beneath it as cut"}, "method": {"name": "r²SCAN on a slab, with HSE06 for the band edges that are marked so", "program": "dft", "known_error": "In our tests on ten faces, ionisation energies were on average 0.4 eV off in HSE06 and 0.8 in r²SCAN, and up to 1.1 and 1.7 too low (MgO), and seven faces' affinities 0.3 and 0.4 eV off on average, and up to 0.9 and 1.2; the surface energy is untested."}, "notes": ["The cut leaves half of one plane on each side, and a face that ends in a whole plane can have very different values.", "The cut breaks 15.1 Ta–N (2.05 to 2.23 Å) bonds per nm², for the two new faces together.", "The slab is bare and stoichiometric. A learned potential (PET-OMat) chose its cut and starting positions, from which r²SCAN relaxed it, with its middle held. A reconstruction may have been missed.", "The values leave out spin–orbit coupling.", "The remaining notes are on the crystal's structure and ground state.", "The gap in r²SCAN is typically 20 to 30% too narrow, by our tests."], "caution": "Some of these results are doubtful; see the notes after them.", "structure": {"cell": {"a": 3.873, "b": 10.261, "c": 10.296}, "sites": [["Ta", "4c", 0, 0.1968, 0.25], ["Ta", "8f", 0, 0.1333, 0.56], ["N", "4c", 0, 0.763, 0.25], ["N", "8f", 0, 0.047, 0.1188], ["N", "8f", 0, 0.3079, 0.0741]], "relaxed_in": "r²SCAN", "starting_structure": "a measured one from the Crystallography Open Database", "slab": {"atoms": 64, "thickness_A": 20.6, "surface_cell": {"a": 3.87, "b": 10.26, "gamma": 90.0}}}, "values": {"surface_energy_J_per_m2": 1.56, "ionisation_energy_eV": 5.46, "electron_affinity_eV": 3.86, "ionisation_energy_hse06_eV": 5.86, "electron_affinity_hse06_eV": 3.59, "gap_at_face_eV": 1.6, "tensile_surface_stress_averaged_over_directions_N_per_m": 0.7, "outer_atoms_move_out_from_slab_middle_A": {"Ta": -0.26, "N": 0.15}}, "measured": ["Measured on Ta3N5 (orthorhombic, Cmcm): ionisation energy 6.2 eV (nanostructure, UPS)."], "ground_state": {"method": "r²SCAN", "program": "dft", "energy_above_hull_meV_per_atom": 0, "magnetic_order": "none"}, "notes_on_the_results": {"notes": ["The surface stress isn't converged with thickness: a thinner slab gives 0.1 N/m."]}, "run_times": {"this_property": ["The learned potential PET-OMat, first guess at the structure, which DFT may not use (16 atoms): 11 s on 4 vCPUs (AMD EPYC).", "The learned potential PET-OMat, screening and relaxations of candidate slabs, 3 runs (at most 128 atoms): from 46 s (1 face) to 5.2 min (15 faces) on 16 vCPUs, summing to 7.0 min.", "r²SCAN relaxation in a fixed cell, 6 runs (cell with vacuum): from 48 s (48 atoms, 6 k-points, 6 steps) to 7.4 min (144 atoms, 4 k-points, 5 steps) on 16 vCPUs (AMD EPYC), summing to 21 min.", "r²SCAN single point, 6 runs (cell with vacuum): from 18 s (48 atoms, 8 k-points) to 3.5 min (144 atoms, 4 k-points) on 16 vCPUs, summing to 8.0 min.", "r²SCAN single point, 6 runs: from 6 s (16 atoms, 56 k-points) to 32 s (32 atoms, 12 k-points, cell with vacuum) on 4 vCPUs (AMD EPYC), summing to 1.8 min.", "r²SCAN single point with band energies, 3 runs (cell with vacuum): from 97 s (80 atoms, 8 k-points, bands at 18 k-points) to 8.7 min (144 atoms, 4 k-points, bands at 12 k-points) on 16 vCPUs (AMD EPYC), summing to 15 min.", "r²SCAN single point with band energies, 2 runs (16 atoms, bands at 1 k-point): 4 s (48 k-points) and 5 s (81 k-points) on 4 vCPUs (AMD EPYC).", "HSE06 single point with band energies (16 atoms, 81 k-points, bands at 7 k-points): 86 s on 16 vCPUs (AMD EPYC).", "HSE06 single point, 2 runs (cell with vacuum): 3.6 min (32 atoms, 8 k-points) and 17 min (48 atoms, 6 k-points) on 16 vCPUs (AMD EPYC).", "HSE06 single point (96 atoms, 4 k-points, cell with vacuum): 37 min on 32 vCPUs (AMD EPYC).", "Together these used 39 vCPU-hours.", "These runs were for 3 cuts of its faces together."]}}